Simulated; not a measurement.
{"formula": "MgMn2O(PO4)2", "space_group": "Pnma", "property": "Bader charges", "method": {"name": "r²SCAN+U (U = 1.7 eV on Mn), with Bader's analysis of the density", "program": "our DFT code", "known_error": "In our tests on over 100 crystals, our DFT code's and VASP's mean charges of an element differed by 0.01 e in the median, and by about 0.3 e at most, in perchlorates, where our DFT code's match a calculation with all the electrons."}, "notes": ["Sites are numbered by element in the order of the structure's list, and are given only where an element's atoms differ by 0.05 e or more.", "A Bader charge is not an oxidation state: in a salt it's usually smaller, and in an alloy it also counts how the atoms share the space.", "Our own script averages the atoms' charges, and gives any maximum of the density on a bond between two like atoms of a non-metal or metalloid to those atoms.", "The remaining notes are on the crystal's structure and ground state.", "In our tests on oxides, the gap in r²SCAN with a U missed measured ones by 0.5 eV on average, and was about as often too wide as too narrow.", "r²SCAN+U can choose the wrong magnetic order, or give one to a crystal that really has none."], "caution": "The crystal's structure or ground state is in some doubt; see the notes after the results.", "values": {"mean_charges_e": {"Mg": 1.8, "Mn": 1.91, "P": 3.88, "O": -1.49}, "charges_of_unlike_sites_e": {"O1": -1.17, "O2": -1.42, "O3": -1.59, "O4": -1.54, "O5": -1.5, "O6": -1.52, "O7": -1.56}, "mean_basin_volumes_Å3": {"Mg": 5.7, "Mn": 8.1, "P": 2.7, "O": 14.7}}, "structure": {"cell": {"a": 14.216, "b": 6.166, "c": 7.303}, "sites": [["Mg", "4c", 0.2248, 0.25, 0.1404], ["Mn", "4a", 0, 0, 0], ["Mn", "4c", 0.1173, 0.25, 0.6446], ["P", "4c", 0.3033, 0.25, 0.5854], ["P", "4c", 0.4277, 0.25, 0.1186], ["O", "4c", 0.0452, 0.25, 0.8795], ["O", "4c", 0.2362, 0.25, 0.756], ["O", "4c", 0.2408, 0.25, 0.4149], ["O", "4c", 0.4764, 0.25, 0.3058], ["O", "4c", 0.4992, 0.25, 0.9669], ["O", "8d", 0.1419, 0.5596, 0.6045], ["O", "8d", 0.1391, 0.5377, 0.0975]], "relaxed_in": "r²SCAN+U (U = 1.7 eV on Mn)", "starting_structure": "a calculated one from the Alexandria database"}, "ground_state": {"method": "r²SCAN+U", "program": "our DFT code", "energy_above_hull_meV_per_atom": 47, "magnetic_order": "ferromagnetic", "kind_of_order_is_decided_in_this_method": false}, "notes_on_the_results": {"notes": ["The remaining notes are on the crystal's structure and ground state.", "The magnetic order is undecided, since the lowest states are too close to rank with confidence."]}, "run_times": {"this_property": ["Our DFT code, r²SCAN+U single point with Bader charges (56 atoms, 64 k-points, spin-polarised): 3.8 min on 16 vCPUs (Intel Xeon)."]}}